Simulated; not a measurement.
{"formula": "ZnWO4", "space_group": "P2/c", "property": "point defect", "of": {"defect": "O vacancy", "site": ["O", "4g", 0.2832, 0.394, 0.0635]}, "method": {"name": "HSE06 supercell at one k-point, with the atoms held where r²SCAN left them after a search in PBEsol, and corrected for its size", "program": "VASP 6.6.1, with our DFT code for the band gap and the permittivities, and pydefect 0.10.1 for the correction", "known_error": "Seven anion vacancies' levels were 0.5 eV from measured ones on average."}, "notes": ["VASP then ran HSE06 on seven of the defect's structures and on the perfect cell, with the atoms held. Those are the states that were stable in r²SCAN or might become so, and the hybrid hasn't tested any other charge. The valence-band top is the perfect cell's highest level, moved by r²SCAN's step from its k-point to the true top, and the gap of 4.4 eV is HSE06's by our DFT code. These values leave out spin–orbit coupling, which hardly changes the ground state's gap.", "The study in r²SCAN has these doubts. A charge more negative than −2 would be unusual for this defect, and isn't counted. Its last electrons may be trapped on the host's atoms beside it. Whether a charge more negative than −2 is stable isn't known, since that turns on an energy that this method can't give. The hybrid ran only on its structures, so a level beside a charge of −3 isn't settled here either.", "In such a compound of W, HSE06's gap may be too wide as well as too narrow, and the levels' depths err with it.", "The remaining notes are on the crystal's structure and ground state.", "In a wide-gap oxide of Ti, V, Nb, Ta, Mo or W, the gap in r²SCAN is typically 0 to 15% below the measured edge of absorption, by our tests."], "caution": "Some of these results are doubtful; see the notes after them.", "structure": {"cell": {"a": 4.675, "b": 5.725, "c": 4.912, "beta": 90.56}, "sites": [["Zn", "2e", 0, 0.1795, 0.25], ["W", "2f", 0.5, 0.683, 0.25], ["O", "4g", 0.2438, 0.124, 0.5969], ["O", "4g", 0.2832, 0.394, 0.0635]], "relaxed_in": "r²SCAN", "starting_structure": "a measured one from the Crystallography Open Database"}, "values": {"host_band_gap_eV": 4.39, "stable_charges": [2, 1, 0, -2], "further_charges_may_be_stable": true, "transition_levels": [{"charges": "+2/+1", "above_valence_band_eV": 3.2, "below_conduction_band_eV": 1.19}, {"charges": "+1/0", "above_valence_band_eV": 3.47, "below_conduction_band_eV": 0.92}, {"charges": "0/-2", "above_valence_band_eV": 4.11, "below_conduction_band_eV": 0.28}]}, "ground_state": {"method": "r²SCAN", "program": "our DFT code", "energy_above_hull_meV_per_atom": 0, "magnetic_order": "none"}, "notes_on_the_results": {"notes": ["Charges from +2 to −4 were calculated, in a supercell of 96 atoms whose images lie 11.0 Å apart. There, at one mean-value k-point, away from Γ, VASP relaxed 17 defect structures with PBEsol, and then, with r²SCAN, the best at each charge that the defect held. A relaxation stops, often at its first step in the second functional, once it is predicted to gain under 4 meV more in the first or 8 meV in the second, and that gain is counted. One that runs out of steps may have up to 50 meV left. The size correction (after Kumagai and Oba) uses a static permittivity of 14 to 22 by axis. Of two sites it is on the one that is lowest at a charge of +2, by 0.03 eV in PBEsol. Its other charges were started only there, and on another site its levels may differ.", "As the Fermi level rises through the gap, the defect's charge goes from +2 to +1, then 0, then −2. (+2/+1) lies 3.20 eV above the valence-band top and 1.19 eV below the conduction-band bottom. (+1/0) lies 3.47 eV above the valence-band top and 0.92 eV below the conduction-band bottom. (0/−2) lies 4.11 eV above the valence-band top and 0.28 eV below the conduction-band bottom. It takes more than one electron at once, but there the charge −1 lies 0.03 eV higher, so near that a negative U isn't shown.", "Counting from the valence-band top, the study from r²SCAN's energies, in the same gap, has (+2/+1) at 3.17 eV; (+1/0) at 3.41 eV; (0/−1) at 4.08 eV; (−1/−2) at 4.10 eV; (−2/−3) at 4.36 eV. Not all of that study's levels are settled.", "At a charge of +2, its 2 nearest W (at first 1.90 to 2.14 Å away) move about 0.2 Å outwards, and its nearest Zn (at first 2.03 Å away) moves about 0.35 Å outwards. At a charge of +1, with one unpaired electron and 75% of the atoms' spin on one W, its 2 nearest W (at first 1.90 to 2.14 Å away) move about 0.15 Å outwards, and its nearest Zn (at first 2.03 Å away) moves about 0.25 Å outwards. At a charge of 0, its 2 nearest W (at first 1.90 to 2.14 Å away) move by under 0.05 Å on average, and its nearest Zn (at first 2.03 Å away) moves about 0.15 Å inwards. At a charge of −2, its 2 nearest W (at first 1.90 to 2.14 Å away) move about 0.2 Å inwards, and its nearest Zn (at first 2.03 Å away) moves about 0.65 Å inwards.", "At a charge of −4, HSE06 leaves a force of 0.9 eV/Å, net of any in the perfect cell, on an atom of a localised state that misses being stable by 0.44 eV, so that state might gain up to some tenths of an eV by relaxing.", "That near the conduction-band bottom, and at so high a charge, (0/−2) may not lie in the gap at all, given the error of the correction for the cell's size.", "The remaining notes are on the crystal's structure and ground state.", "Learned potentials relaxed some other structures of this formula and put them higher, and DFT didn't calculate them, so one may still be lower."]}, "run_times": {"this_property": ["Our DFT code, r²SCAN single point (12 atoms, 72 k-points): 9 s on 4 vCPUs (Intel Xeon Platinum 8259CL).", "Our DFT code, HSE06 single point with band energies (12 atoms, 48 k-points, bands at 5 k-points): 36 s on 16 vCPUs (AMD EPYC).", "Our DFT code, r²SCAN single point with band energies (12 atoms, 160 k-points, bands at 4 k-points): 10 s on 4 vCPUs (Intel Xeon 6975P-C).", "Our DFT code, r²SCAN DFPT Γ-point phonons, permittivity and Born charges with their ground state (12 atoms, 72 k-points, further k-points of its own for the field's response): 55 s on 4 vCPUs (Intel Xeon 6975P-C).", "pydefect, finite-size charge corrections, 27 runs: 2 to 3 s each on 4 vCPUs, summing to 67 s.", "Its runs, timed or not, include those on the perfect crystal, and the semilocal search for the defect's structures."]}}